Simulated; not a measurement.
{"formula": "C10H16Ag2I4N4", "space_group": "P-1", "property": "Seebeck coefficient against doping and temperature", "of": {"carriers": "electrons"}, "method": {"name": "Boltzmann equation at a constant relaxation time, on HSE06's bands with spin–orbit coupling, as our own script fitted them to its levels and r²SCAN's", "program": "The DFT code and BoltzTraP2 26.3.1", "known_error": "In our only tests with gaps over 1 eV in r²SCAN, on three oxides and TiCoSb, whose gaps reach 2.2 eV, it fell short of all 14 measured coefficients, typically by a third. Our checks add no k-points between the lines that a note describes, so a value can occasionally be off by several times what they show, above all where many bands cross near an edge, as in a supercell."}, "notes": ["Each mass is that of one parabolic band with as many electrons and the same conductivity or Seebeck coefficient.", "The values without an axis are for grains of all orientations side by side. In so low a symmetry the axes are the conductivity's principal ones, which are found anew at each doping and temperature.", "While one sign of carrier conducts, the coefficient depends on how the relaxation time changes with energy, and not on its length. The second set of values has scattering in proportion to the density of states, which in doped crystals missed measurements by more, nearly always falling short, and sometimes had the wrong sign.", "The highest power factor is sought among the dopings of 10¹⁷ to 10²¹ per cm³ that give the coefficient the carriers' own sign, and leave the Fermi level within 0.5 eV of the gap.", "Doping only moves the Fermi level in the static crystal's bands, which is crude at 10²¹ per cm³. Phonon drag and polarons are left out, and whether the crystal can be so doped or so heated isn't calculated.", "The remaining notes are on the crystal's structure and ground state.", "r²SCAN+rVV10 puts Cu's and Ag's filled d levels too high, so such a compound's gap is typically 0.6 to 1.1 eV too narrow, and can close.", "With spin–orbit coupling a gap in r²SCAN+rVV10 is usually too narrow, so it needn't be nearer the real one than the gap without."], "values": {"net_doping_per_cm3": [1e+18, 1e+19, 1e+20, 1e+21], "seebeck_coefficient_microvolt_per_K": {"300 K": [-588, -391, -204, -56], "600 K": [-672, -474, -278, -91], "900 K": [-709, -511, -313, -118]}, "seebeck_coefficient_with_scattering_by_density_of_states_microvolt_per_K": {"300 K": [-522, -325, -139, -50], "600 K": [-623, -426, -233, -76], "900 K": [-676, -478, -282, -100]}, "seebeck_coefficient_by_axis_microvolt_per_K": {"best conducting": {"300 K": [-602, -405, -219, -69], "600 K": [-687, -488, -292, -99], "900 K": [-718, -519, -321, -120]}, "second": {"300 K": [-556, -358, -165, -18], "600 K": [-628, -429, -233, -61], "900 K": [-679, -481, -284, -105]}, "third": {"300 K": [-582, -384, -193, 26], "600 K": [-644, -446, -247, -46], "900 K": [-686, -488, -290, -118]}}, "conductivity_over_relaxation_time_1e18_per_ohm_m_s": {"300 K": [0.013, 0.13, 1.2, 7.8], "600 K": [0.0093, 0.092, 0.89, 6.6], "900 K": [0.0072, 0.071, 0.7, 5.5]}, "conductivity_over_relaxation_time_by_axis_1e18_per_ohm_m_s": {"best conducting": {"300 K": [0.025, 0.25, 2.4, 19], "600 K": [0.02, 0.2, 2.0, 16], "900 K": [0.016, 0.16, 1.6, 13]}, "second": {"300 K": [0.0099, 0.097, 0.84, 2.8], "600 K": [0.0049, 0.049, 0.45, 2.3], "900 K": [0.0032, 0.032, 0.3, 2.0]}, "third": {"300 K": [0.0046, 0.046, 0.42, 1.5], "600 K": [0.0028, 0.028, 0.26, 1.3], "900 K": [0.0019, 0.019, 0.18, 1.2]}}, "fermi_level_above_the_conduction_band_bottom_eV": {"300 K": [-0.11, -0.05, 0.01, 0.12], "600 K": [-0.29, -0.17, -0.05, 0.11], "900 K": [-0.49, -0.31, -0.13, 0.09]}, "conductivity_mass_in_electron_masses": {"300 K": [2.1, 2.1, 2.3, 3.6], "600 K": [3.0, 3.1, 3.2, 4.3], "900 K": [3.9, 3.9, 4.0, 5.1]}, "seebeck_mass_in_electron_masses": {"300 K": [2.1, 2.1, 2.1, 1.9], "600 K": [2.0, 2.0, 2.0, 1.6], "900 K": [1.8, 1.8, 1.7, 1.5]}, "highest_power_factor_over_relaxation_time_1e10_W_per_m_K2_s": {"300 K": 5.4, "600 K": 8.6, "900 K": 9.8}, "doping_at_that_power_factor_per_cm3": {"300 K": 2e+20, "600 K": 3e+20, "900 K": 4e+20}, "seebeck_coefficient_at_that_power_factor_microvolt_per_K": {"300 K": -157, "600 K": -183, "900 K": -189}, "gap_of_these_bands_eV": 3.59}, "structure": {"cell": {"a": 7.045, "b": 7.392, "c": 9.676, "alpha": 87.63, "beta": 86.63, "gamma": 70.91}, "sites": [["Ag", "2i", 0.2048, 0.0095, 0.4969], ["C", "2i", 0.1707, 0.5677, 0.3369], ["C", "2i", 0.2106, 0.5375, 0.0791], ["C", "2i", 0.3142, 0.3983, 0.9898], ["C", "2i", 0.3957, 0.2936, 0.2028], ["C", "2i", 0.4386, 0.9356, 0.9837], ["N", "2i", 0.2643, 0.4699, 0.2104], ["N", "2i", 0.4292, 0.2472, 0.0691], ["H", "2i", 0.0431, 0.5206, 0.3697], ["H", "2i", 0.105, 0.6781, 0.0606], ["H", "2i", 0.1188, 0.721, 0.3141], ["H", "2i", 0.2796, 0.5342, 0.4168], ["H", "2i", 0.3189, 0.3937, 0.8783], ["H", "2i", 0.3316, 0.0021, 0.9046], ["H", "2i", 0.3574, 0.9076, 0.0774], ["H", "2i", 0.4632, 0.203, 0.2892], ["I", "2i", 0.0465, 0.8424, 0.7307], ["I", "2i", 0.4166, 0.2292, 0.6251]], "relaxed_in": "r²SCAN+rVV10", "starting_structure": "a measured one from the Crystallography Open Database"}, "ground_state": {"method": "r²SCAN+rVV10", "program": "dft", "energy_above_hull_meV_per_atom": 193, "magnetic_order": "none"}, "notes_on_the_results": {"notes": ["The bands are r²SCAN's, corrected by a fit to HSE06's own levels at 36 k-points. Near the edges the fit misses a point that is left out of it by about 5 meV, on average.", "The bands have a gap of 3.59 eV, against a gap of 2.80 eV in r²SCAN with spin–orbit coupling.", "Within 0.3 eV of their bottom, the conduction bands have minima at the zone-boundary point k = (0.5, 0.5, 0.5) (one valley) and at the zone-boundary point k = (0.5, 0.5, 0.5) (one valley, 0.29 eV higher). Here k is in the reciprocal axes of the conventional cell. Valleys with a barrier of under 15 meV between them count as one. Where two bands cross, the interpolation can make the crossing look like a valley.", "The sums count the calculated bands' states within 1.2 eV of the band edges, with BoltzTraP2's limit on the Fermi function's argument (fd._FD_XMAX) set to 60. For the second set, our script finds the mean squared velocity at each energy in bins of 0.005 meV, on up to eight randomly shifted k-meshes.", "BoltzTraP2 interpolated the bands from 525 k-points that symmetry leaves distinct, and misses further points near the edges by about 1 meV. The crystal's lattice planes lie up to 9.7 Å apart, so each k-point near a band edge was put on a line of 12 across the zone, at right angles to those planes. As a check, the sums were repeated with lines of half as many, and with a Fourier series that is smoother from one line to the next, each time with other random shifts. That changes the given tables of Seebeck coefficients and conductivities by 1% or less, with a coefficient's size taken as at least 86 μV/K and at most 500."]}, "run_times": {"this_property": ["r²SCAN single point, 2 runs (36 atoms): 9 s (24 k-points) and 21 s (90 k-points) on 16 vCPUs (AMD EPYC).", "r²SCAN single point with band energies, 3 runs (36 atoms, 24 k-points): from 16 s (bands at 15 k-points) to 24 s (bands at 110 k-points) on 16 vCPUs (AMD EPYC), summing to 61 s.", "r²SCAN+SOC single point with band energies, 6 runs (36 atoms, 24 k-points): from 13 s (bands at 6 k-points) to 40 s (bands at 58 k-points) on 16 vCPUs, summing to 3.4 min.", "Gaussian-process model of a hybrid's correction to the bands, 3 runs: 2 s each on 4 vCPUs (AMD EPYC), summing to 6 s.", "HSE06+SOC single point with band energies, 3 runs (36 atoms, 8 k-points, light settings): from 2.3 min (bands at 9 k-points) to 3.7 min (bands at 12 k-points) on 32 vCPUs (Intel Xeon), summing to 9.0 min.", "r²SCAN+SOC single point with band energies, 5 runs (36 atoms, 24 k-points): from 66 s to 6.6 min (both of those: bands at 68 k-points) on 16 vCPUs (Intel Xeon), summing to 13 min.", "BoltzTraP2, band interpolation and Boltzmann transport, 3 runs (36 atoms, 12 bands): from 10 s (264 irreducible k-points) to 21 s (525 irreducible k-points) on 4 vCPUs, summing to 43 s.", "BoltzTraP2, band interpolation and search for valleys (36 atoms, 12 bands, 189 irreducible k-points): 2 s on 4 vCPUs (AMD EPYC).", "Together these used 9.6 vCPU-hours."]}}